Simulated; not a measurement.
{"fragment": "N2H4", "formula": "H4N2", "covered_by": "(EtCp)*, 4 in the cell, or 2.3 a nm²", "abbreviations": {"EtCp": "ethylcyclopentadienyl, C7H9"}, "face": "Mo(110)", "about": "Part of a network of reactions for the thermal atomic layer deposition of Mo on itself. The slab was cut from the crystal at rev-vdW-DF2's lattice (a = 3.149 Å), and is 6.7 Å thick, with its lowest 50% of atoms held. In rev-vdW-DF2's tests of this slab with Cl, CO and an adatom, a finer k-mesh than the energies' moved an energy of adsorption by up to 0.03 eV (1.5%), a wider cell (where the site was the same) by 0.02 eV (0.8%), and more held layers by 0.02 eV (0.9%), where the percentages are of those energies' mean size. ", "method": "Plane-wave PAW DFT in our DFT code. rev-vdW-DF2 made the structures and vibrations, from starts that learned potentials proposed, and r²SCAN+rVV10, optB88-vdW and RPBE are single points on those structures. optB88-vdW is close kin to rev-vdW-DF2, so their agreement shows little. RPBE has no dispersion, so it binds large fragments too weakly, to the slab and to each other. A star marks what is adsorbed. Energies are electronic, with no zero-point energy unless they say so. PET-MAD ran with D3 dispersion. The slab is Mo100, with its lowest 50 atoms held, in a cell of 1.75 nm² by 25 Å, with a dipole correction. Its k-mesh is 2×2 shifted for structures and 3×3 for energies, which are extrapolated from a Gaussian smearing of 0.2 eV. Each energy had a search for lower electronic states. rev-vdW-DF2's also tested for a magnet, and the other methods have spin only where it found one. In a bond or a structure the slab's atoms are marked (s) and the layer's (l), and z is from the slab's highest atom under the layer alone. Atoms count as bonded within 1.22 times the sum of their covalent radii plus 0.1 Å, and hollows of different stacking aren't told apart. Wavenumbers are with the slab held still, so by the reduced mass the stretch of a bond to one of its atoms is too low, by up to about half where that atom is much the lighter. The layer is held still too, so the stretch of a heavy atom's bond to one of its light atoms can be several times too low. The layer's copies are spectators, and whatever the equation names is added to them. Every structure has that same count, which stay whole on the slab but are arranged anew, and its energy is taken against the layer alone, as its own search arranged it, which needn't be the lowest way. What is added can squeeze the spectators into the rest of a small cell, which can cost more than on a wide face at this coverage. Only a metal atom that is added, bare or in a complex, may bond to spectators, and not if one of its ligands is their like. Any other bond to one counts as another species, and so as another step. Whether such a layer would form, or last at a process's temperature, isn't tested here.", "the_layer_alone_in_rev-vdW-DF2": {"copies_by_their_bonds": {"C to 1 Mo; C to 2 Mo (×4)": 3, "C to 1 Mo (×2); C to 2 Mo; C to 3 Mo (×2)": 1}}, "known_errors": ["Against 9 binding energies of H, O and small molecules on Ru, Rh and Ir, derived from measurements, the mean absolute error was 0.33 eV (29% of the mean size) in rev-vdW-DF2, 0.49 (43%) in r²SCAN+rVV10, 0.33 (29%) in optB88-vdW and 0.29 (25%) in RPBE. In rev-vdW-DF2, all of them were too strong. RPBE's error is mostly that of NH₃ and two alkanes, which it binds too weakly or not at all. In rev-vdW-DF2, 7 differences between them of over 0.2 eV (0.61 on average) were 25% off, and 100% had the right sign. So rev-vdW-DF2 missed our pass mark (0.2 eV and 25%, with differences under 50% off and 85% right in sign). Trends between faces are barely tested. No measured case had a halogen, a precursor or a large ligand, or was on Mo or a compound.", "That check is of clean faces. Among spectators only two values were checked, water's binding among O on Ru and CO's barrier to burning among O on Rh (with 0.44 of a layer, against the measured 0.5), and the mean absolute error was 0.18 eV (20% of the mean size) in rev-vdW-DF2, 0.33 (37%) in r²SCAN+rVV10, 0.18 (21%) in optB88-vdW and 0.27 (30%) in RPBE. These are too few for a pass.", "A lower arrangement may exist. A fragment that is no step's reactant has seldom had such a start.", "Of 161 random states and tops on covered faces, a search twice as long from another seed found one lower by over 0.1 eV for 29 (18%), by 1.12 eV at most, and only a higher one for 25. It found one for 1 of the 2 that had none.", "In 14 random cases with no spin in the narrower cells, VASP's r²SCAN+rVV10 gave the saddles' heights over their two ends within 0.008 eV of this program's on average (1.0% of their mean size), and 0.04 eV at worst."], "search": "The learned potential PET-MAD relaxed 73 starts, and then 32 changes to the lowest. Some were set aside, as a spectator broke up (1 start). Another learned potential relaxed the lowest again. DFT relaxed 2 of the proposed structures.", "reaction": "N2H4(g) → N2H4*", "its_energy_eV": {"covered": {"rev-vdW-DF2": -0.98, "r²SCAN+rVV10": -1.13, "optB88-vdW": -0.96, "RPBE": -0.02, "range": "1.11 eV, 144% of their mean size (0.17 eV without RPBE)", "signs": "too near zero to tell"}, "clean": {"rev-vdW-DF2": -1.73, "r²SCAN+rVV10": -1.88, "optB88-vdW": -1.71, "RPBE": -0.91}}, "rise_from_the_clean_face_eV": {"rev-vdW-DF2": 0.75, "r²SCAN+rVV10": 0.75, "optB88-vdW": 0.76, "RPBE": 0.89, "range": "0.14 eV, 18% of their mean size (0.01 eV without RPBE)", "signs": "agree"}, "in_rev-vdW-DF2": {"bonded": "N to 1 Mo (×2)", "bonded_on_the_clean_face": "N to 1 Mo (×2)", "bonds_to_the_slab_Å": {"N1–Mo(s)": [2.32], "N4–Mo(s)": [2.32]}, "own_bonds_Å": {"N1–H2": 1.04, "N1–H3": 1.03, "N1–N4": 1.45, "N4–H5": 1.03, "N4–H6": 1.03}, "bader_charge_e": 0.02, "bader_charges_e": {"N1": -0.74, "H2": 0.4, "H3": 0.35, "N4": -0.72, "H5": 0.38, "H6": 0.36}, "work_function_eV": {"the_layer_alone": 3.34, "with_it": 3.16}, "wavenumbers_cm-1": "162 178 235 281 336 439 503 903 1004 1034 1176 1312 1522 1544 3122 3233 3270 3349", "to_the_nearest_spectators_Å": ["H3–H(l) 1.94", "H5–H(l) 2.20", "H6–H(l) 2.25"], "structure_Å": "N1 0.00 0.00 2.10; H2 -1.01 -0.24 2.06; H3 0.19 0.57 2.94; N4 0.76 -1.23 2.10; H5 1.74 -0.97 2.29; H6 0.44 -1.88 2.84; Mo(s) -0.05 0.74 -0.10; Mo(s) 0.93 -1.81 -0.13; H(l) 1.71 1.71 2.53; H(l) 3.20 -2.61 2.47; H(l) -1.68 -2.40 2.29"}, "notes": ["Some of the clean face's values are from a cell of another width."], "run_times": ["a search for a fragment's layers with the learned potential PET-MAD (244 atoms): 8,285 s on 16 vCPUs (AMD EPYC).", "anneals by molecular dynamics, and relaxations with a learned potential, and not DFT (164 atoms): 132 s on one shared H100.", "relaxations with a learned potential, and not DFT, 2 runs (164 to 170 atoms): 2 to 3 s each on one shared H100.", "rev-vdW-DF2 relaxation of a slab in our DFT code, 6 runs (164 to 170 atoms): 325 to 1,027 s each on 16 vCPUs (AMD EPYC, Intel Xeon).", "a run of our DFT code that needed more memory, 2 runs (164 to 170 atoms): 347 to 360 s each on 16 vCPUs (AMD EPYC).", "rev-vdW-DF2 single point on a slab in our DFT code, with a search for lower electronic states, 2 runs (164 to 170 atoms): 299 to 304 s each on 32 vCPUs (AMD EPYC).", "a search for a fragment's poses with the learned potential PET-MAD (106 atoms): 119 s on 16 vCPUs (AMD EPYC).", "a search for a fragment's poses among spectators with the learned potential PET-MAD (170 atoms): 648 s on 16 vCPUs (AMD EPYC).", "rev-vdW-DF2 single point on a slab in our DFT code, with a search for lower electronic states, 2 runs (164 atoms): 218 to 1,869 s each on 16 vCPUs (Intel Xeon).", "r²SCAN+rVV10 single point on a slab in our DFT code, with a search for lower electronic states, 2 runs (164 to 170 atoms): 308 to 633 s each on 16 vCPUs (AMD EPYC, Intel Xeon).", "optB88-vdW single point on a slab in our DFT code, with a search for lower electronic states, 2 runs (164 to 170 atoms): 138 to 418 s each on 16 vCPUs (AMD EPYC, Intel Xeon).", "RPBE single point on a slab in our DFT code, with a search for lower electronic states, 2 runs (164 to 170 atoms): 148 to 348 s each on 16 vCPUs (Intel Xeon).", "rev-vdW-DF2 force constants of an adsorbate by finite differences in our DFT code (170 atoms): 1,536 s on 16 vCPUs (AMD EPYC)."]}